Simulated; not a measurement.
{"formula": "Ag7Au2", "space_group": "P-62m", "property": "orbital make-up of the electronic states", "method": {"name": "r²SCAN, with Löwdin's projections of the states", "program": "our DFT code", "known_error": "In our tests on 61 crystals, our DFT code and VASP agreed within 0.05 eV on a centre and 1 point on a share nine times in ten, but another choice of orbitals often changes a share by 10 to 60% of itself, and typically moves a centre by 0.1 eV, or by 0.3 for an early metal's d and 0.7 for a metal's p."}, "notes": ["Our DFT code projects the states on free atoms' orbitals, made orthogonal by Löwdin's method, and our own script averages over energy, so counts and shares are approximate.", "A shell's centre is the mean energy of the middle 80% of its filled states, over all its element's atoms, and its marks are the means around their 10% and 90% points. Its count includes its share of the bonds, so a formally empty shell has one too.", "Energies are from the Fermi level, and states are counted down to −12 eV. A shell may have gaps between its marks, so its centre is a mean and needn't be a level. Weight in a distant band can pull a mark far out, and the centre too.", "Densities of states are of both spins, and are converged to about 5%, except beside narrow peaks and in dips. Those at the Fermi level are averaged over about 0.1 eV, so beside a steep edge they take in its tail.", "These states are calculated without spin–orbit coupling, which would split Au 5d."], "caution": "Some of these results are doubtful; see the notes after them.", "structure": {"cell": {"a": 7.999, "c": 2.845}, "sites": [["Ag", "1a", 0, 0, 0], ["Ag", "3f", 0.3584, 0, 0], ["Ag", "3g", 0.6945, 0, 0.5], ["Au", "2d", "1/3", "2/3", 0.5]], "relaxed_in": "r²SCAN", "starting_structure": "a calculated one from the Alexandria database"}, "values": {"filled_shells": {"Ag 4d": {"electrons_per_atom": 9.9, "centre_eV": -4.66, "lower_mark_eV": -6.1, "upper_mark_eV": -3.2}, "Au 5d": {"electrons_per_atom": 9.8, "centre_eV": -4.33, "lower_mark_eV": -6.1, "upper_mark_eV": -2.8}}, "states_at_the_fermi_level_per_eV_per_atom": 0.25, "mean_states_per_eV_per_atom_in_ranges_from_the_fermi_level": {"−1.5 to 0 eV": 0.24, "−0.3 to 0 eV": 0.26, "0 to 0.3 eV": 0.26, "0 to 1.5 eV": 0.27}, "shares_at_the_fermi_level_percent": {"Ag 4d": 11, "Au 5d": 5, "the rest": 83}, "states_at_the_fermi_level_per_eV_per_atom_of_its_element": {"Ag 4d": 0.036, "Au 5d": 0.061}}, "ground_state": {"method": "r²SCAN", "program": "our DFT code", "energy_above_hull_meV_per_atom": 34, "magnetic_order": "none"}, "notes_on_the_results": {"notes": ["Within 1.5 eV of the Fermi level the density of states, per eV and atom and averaged over about 0.1 eV, is highest (0.30) at +1.25 eV. Within 1.5 eV of the Fermi level it is lowest (0.22) at the lower end of that range.", "The rest of the states lies in shells that aren't named, such as most elements' outer s, or in no orbital, as between the atoms. At the Fermi level it is so large that the named shells are a poor description. Most metals' empty p shells aren't projected on, so their neighbours' counts and shares take in part of that weight.", "The remaining notes are on the crystal's structure and ground state.", "Another structure of this formula, one from Alexandria in space group P-31m, lies 19 meV per atom below the crystal."]}, "run_times": {"this_property": ["Our DFT code, r²SCAN single point with density of states (9 atoms, 300 k-points, 2,300-point k-mesh for the density of states): 25 s on 16 vCPUs (AMD EPYC)."]}}